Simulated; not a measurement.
{"fragment": "PF2O", "formula": "POF2", "face": "Mo(110)", "about": "Part of a network of reactions for the thermal atomic layer deposition of Mo on itself. The slab was cut from the crystal at rev-vdW-DF2's lattice (a = 3.149 Å), and is 6.7 Å thick, with its lowest 50% of atoms held. In rev-vdW-DF2's tests of this slab with Cl, CO and an adatom, a finer k-mesh than the energies' moved an energy of adsorption by up to 0.03 eV (1.5%), a wider cell (where the site was the same) by 0.02 eV (0.8%), and more held layers by 0.02 eV (0.9%), where the percentages are of those energies' mean size. ", "method": "Plane-wave PAW DFT. rev-vdW-DF2 made the structures and vibrations, from starts that learned potentials proposed, and r²SCAN+rVV10, optB88-vdW and RPBE are single points on those structures. optB88-vdW is close kin to rev-vdW-DF2, so their agreement shows little, and RPBE has no dispersion, so it binds large fragments too weakly. A star marks what is adsorbed. Each fragment is alone in its cell on a clean face, where a film that grows is crowded and rough. Energies are electronic, with no zero-point energy unless they say so. The slab is Mo64, with its lowest 32 atoms held, in a cell of 1.12 nm² by 22.5 Å, with a dipole correction. Its k-mesh is 2×2 shifted for structures and 3×3 for energies, which are extrapolated from a Gaussian smearing of 0.2 eV. Each energy had a search for lower electronic states. rev-vdW-DF2's also tested for a magnet, and the other methods have spin only where it found one. Free molecules and solids were relaxed in rev-vdW-DF2 too, in cells and meshes of their own, and each method has one cutoff for them and the slab. Atoms count as bonded within 1.22 times the sum of their covalent radii plus 0.1 Å, and hollows of different stacking aren't told apart. Wavenumbers are with the slab held still, so by the reduced mass the stretch of a bond to one of its atoms is too low, by up to about half where that atom is much the lighter.", "search": "The learned potential PET-MAD relaxed 112 starts, which were made by docking it at random sites. It then tried 64 changes to the lowest. Another learned potential relaxed 144 more starts. DFT relaxed 2 of the proposed structures.", "known_errors": ["Against 9 binding energies of H, O and small molecules on Ru, Rh and Ir, derived from measurements, the mean absolute error was 0.33 eV (29% of the mean size) in rev-vdW-DF2, 0.49 (43%) in r²SCAN+rVV10, 0.33 (29%) in optB88-vdW and 0.29 (25%) in RPBE. In rev-vdW-DF2, all of them were too strong. RPBE's error is mostly that of NH₃ and two alkanes, which it binds too weakly or not at all. In rev-vdW-DF2, 7 differences between them of over 0.2 eV (0.61 on average) were 25% off, and 100% had the right sign. So rev-vdW-DF2 missed our pass mark (0.2 eV and 25%, with differences under 50% off and 85% right in sign). Trends between faces are barely tested. No measured case had a halogen, a precursor or a large ligand, or was on Mo or a compound.", "A random 75 early fragments were searched again, about three times as hard and from another seed. In rev-vdW-DF2 that found a state over 0.1 eV lower (3% of a mean formation energy) in 6 of them, by at most 0.8 eV. The larger ones among them had had about 50 to 65 starts on PET-MAD, where later ones have 112."], "first_starts_that_became_something_else_on_PET-MAD": {"PFO* + F*": 13, "2 F* + O* + P*": 3, "PO* + 2 F*": 3, "PF2* + O*": 1}, "formation_energy_eV": {"reaction": "H2O(g) + PH3(g) + 2 HF(g) → PF2O* + 3.5 H2(g)", "rev-vdW-DF2": -3.68, "r²SCAN+rVV10": -4.0, "optB88-vdW": -3.83, "RPBE": -2.52, "range": "1.48 eV, 42% of their mean size (0.32 eV without RPBE)", "signs": "agree"}, "in_rev-vdW-DF2": {"bonded": "O to 2 Mo; P to 3 Mo", "bonds_to_the_slab_Å": {"O1–Mo(s)": [2.23, 2.23], "P2–Mo(s)": [2.39, 2.92, 3.0]}, "own_bonds_Å": {"O1–P2": 1.61, "P2–F3": 1.6, "P2–F4": 1.59}, "bader_charge_e": -0.85, "bader_charges_e": {"O1": -1.37, "P2": 2.13, "F3": -0.81, "F4": -0.8}, "work_function_eV": {"clean": 4.84, "with_it": 5.14}, "d_band_centre_of_the_bonded_atoms_when_clean_eV": -0.21, "largest_move_of_a_slab_atom_Å": 0.11, "wavenumbers_cm-1": "49 107 132 170 174 271 363 384 523 749 763 828", "poses_and_their_eV_above_it_on_the_structures_mesh": [["O to 2 Mo; P to 3 Mo", 0.0], ["O to 3 Mo; P to 3 Mo", 0.13]], "structure_Å": "O1 0.00 0.00 1.80; P2 1.43 0.66 2.13; F3 2.09 -0.40 3.12; F4 1.04 1.70 3.28; Mo(s) 0.48 -1.30 0.06; Mo(s) -0.55 1.28 0.07; Mo(s) 2.31 1.30 0.00"}, "run_times": ["a search for a fragment's poses with the learned potential PET-MAD (68 atoms): 321 s on 16 vCPUs (AMD EPYC).", "relaxations with a learned potential, and not DFT (68 atoms): 25 s on one shared H100.", "rev-vdW-DF2 relaxation of a slab, 3 runs (64 to 68 atoms): 29 to 80 s each on 16 vCPUs (AMD EPYC).", "rev-vdW-DF2 single point on a slab, with a search for lower electronic states, 3 runs (64 to 68 atoms): 19 to 314 s each on 16 vCPUs (AMD EPYC).", "r²SCAN+rVV10 single point on a slab, with a search for lower electronic states, 2 runs (64 to 68 atoms): 123 to 153 s each on 16 vCPUs (AMD EPYC).", "optB88-vdW single point on a slab, with a search for lower electronic states, 2 runs (64 to 68 atoms): 37 to 60 s each on 16 vCPUs (AMD EPYC).", "RPBE single point on a slab, with a search for lower electronic states, 2 runs (64 to 68 atoms): 32 to 58 s each on 16 vCPUs (AMD EPYC).", "rev-vdW-DF2 force constants of an adsorbate by finite differences in the DFT code (68 atoms): 510 s on 16 vCPUs (AMD EPYC)."]}